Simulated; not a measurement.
{"formula": "La2PdZn3Al4", "space_group": "P-4m2", "property": "relaxed structure and formation energy", "method": {"name": "r²SCAN", "program": "dft", "known_error": "On alloys and other crystals with few anions or none in our tests, it missed measured formation enthalpies by 0.05 eV per atom and volumes by 1.5% on average. Its competing phases and elements may have used any of our builds. Put on one zero, their energies agreed within 0.13 meV per atom in nine of ten, but about one magnetic run in fifty ended in another state."}, "notes": ["A learned potential took the relaxation's first steps, and DFT finished it. No distortion of lower symmetry was looked for, except any that an order of spins or orbitals brings, so the crystal may be unstable against one.", "The hull is built from a list of measured and predicted phases of these elements, in the same method. Most of those were relaxed by a learned potential and then loosely by DFT, which in a few left the potential's cell as it was.", "In our tests the cohesive energies of 22 transition metals missed by 0.4 eV per atom on average, and a compound carries its elements' errors in proportion.", "The states at the Fermi level are averaged over about 0.1 eV.", "A label such as Zn1 counts that element's sites, in the structure's order.", "Our list of phases has no other structure of this formula, so none was compared."], "structure": {"cell": {"a": 4.318, "c": 10.66}, "sites": [["La", "2g", 0, 0.5, 0.2473], ["Pd", "1a", 0, 0, 0], ["Zn", "1b", 0.5, 0.5, 0], ["Zn", "2g", 0, 0.5, 0.6373], ["Al", "1c", 0.5, 0.5, 0.5], ["Al", "1d", 0, 0, 0.5], ["Al", "2g", 0, 0.5, 0.8767]], "relaxed_in": "r²SCAN", "before_relaxation": {"source": "a calculated one from the Alexandria database", "space_group": "P-4m2", "cell": {"a": 4.327, "c": 10.753}, "sites": [["La", "2g", 0, 0.5, 0.2488], ["Pd", "1a", 0, 0, 0], ["Zn", "1b", 0.5, 0.5, 0], ["Zn", "2g", 0, 0.5, 0.6371], ["Al", "1c", 0.5, 0.5, 0.5], ["Al", "1d", 0, 0, 0.5], ["Al", "2g", 0, 0.5, 0.8746]]}}, "values": {"formation_energy_eV_per_atom": -0.574, "energy_above_hull_meV_per_atom": 36, "cohesive_energy_eV_per_atom": 3.65, "band_gap_eV": 0.0, "states_at_fermi_level_per_eV_per_atom": 0.41, "unenhanced_sommerfeld_coefficient_mJ_per_K2_per_mol_of_atoms": 0.96, "density_g_per_cm3": 5.75, "volume_Å3_per_atom": 19.88, "magnetic_order": "none", "dimensions_of_bonding": 3, "is_polar": false, "nearest_neighbours_Å": {"Pd–Al": 2.53, "Zn–Al": 2.53, "La–Zn": 3.29}, "neighbours": {"La": "6 Zn (4 at 3.29 and 2 at 3.41 Å), 8 Al (4 at 3.33 and 4 at 3.45 Å) and 2 Pd at 3.41 Å", "Pd": "4 Al at 2.53 Å, 4 Zn at 3.05 Å and 4 La at 3.41 Å [distorted cuboctahedron]", "Zn1": "4 Al at 2.53 Å, 4 Pd at 3.05 Å and 4 La at 3.41 Å [distorted cuboctahedron]", "Zn2": "5 Al (1 at 2.55 and 4 at 2.61 Å) and 4 La at 3.29 Å", "Al1 and Al2": "4 Zn at 2.61 Å, 4 Al at 3.05 Å and 4 La at 3.45 Å [distorted cuboctahedron]", "Al3": "2 Pd at 2.53 Å, 3 Zn (2 at 2.53 and 1 at 2.55 Å) and 4 La at 3.33 Å"}, "lowest_mixture_of_other_formulas": [{"formula": "LaZn2Al2", "space_group": "I4/mmm", "share_of_atoms": 0.625, "formation_energy_eV_per_atom": -0.507, "structure_is_from": "the Materials Project"}, {"formula": "LaPd2Al3", "space_group": "P6/mmm", "share_of_atoms": 0.3, "formation_energy_eV_per_atom": -0.877, "structure_is_from": "the Materials Project"}, {"formula": "LaZn2", "space_group": "Imma", "share_of_atoms": 0.075, "formation_energy_eV_per_atom": -0.4, "structure_is_from": "the Materials Project"}], "energy_above_that_mixture_meV_per_atom": 36}, "notes_on_the_results": {"notes": ["The formation energy is relative to double hcp La, fcc Pd (ferromagnetic in r²SCAN, unlike the real metal; the moments lower that metal by about 10 meV per Pd atom), hcp Zn and fcc Al.", "No lower state came from starting with parallel or opposed spins."]}, "run_times": {"relaxation_and_ground_state": ["The learned potential PET-MAD, first guess at the structure, which DFT may not use (10 atoms): 16 s on 4 vCPUs (AMD EPYC).", "r²SCAN single point, 8 runs (10 atoms): from 10 s (192 k-points, light settings) to 33 s (192 k-points, spin-polarised, light settings) on 4 vCPUs (AMD EPYC), summing to 2.6 min.", "r²SCAN single point, 4 runs (20 atoms, spin-polarised, light settings): from 19 s to 30 s (both of those: 96 k-points) on 16 vCPUs (AMD EPYC), summing to 88 s.", "r²SCAN relaxation (10 atoms, 196 k-points, 5 steps): 23 s on 4 vCPUs (AMD EPYC).", "r²SCAN relaxation (10 atoms, 432 k-points, 4 steps): 13 s on 16 vCPUs (AMD EPYC).", "r²SCAN single point with band energies (10 atoms, 256 k-points, bands at 115 k-points): 14 s on 16 vCPUs (AMD EPYC).", "Together these used 44 vCPU-minutes."]}}